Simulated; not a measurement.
{"series": "on Si(100)-(2×1), with one OH and one H on each dimer, and every OH on the same side of the row: BCl₃ loses one Cl after another, the first as it arrives from the gas", "what_changes": "the number of ligands already lost", "about": "These values are gathered from the members' own records, and the series may have further members that aren't given here. A pair of members is compared in the methods that have both. The methods disagree on it if two put it in opposite orders, each by more than any stated margin, and it's otherwise too close to tell if one is within that margin. Signs are counted likewise. A percentage is null where the mean size is within the margin. Agreement between methods doesn't show that they're right.", "quantities": [{"quantity": "the barrier from the lowest earlier minimum on the surface to the saddle, in eV", "methods_and_checks": ["Plane-wave PAW DFT on slabs in VASP 6.6.1, with no zero-point terms. A learned potential proposed the structures, r²SCAN+rVV10 converged them, and any other method is a single point on those. This sort of step missed our check against measurements. Against 4 measured apparent activation energies, of silanes with silica's OH and of water with Al–CH₃, with zero-point terms added, r²SCAN+rVV10 was off by 0.27 eV on average (31% of their mean size), and too low in 2. On the same structures the error was 0.26 eV (30%) in HSE06-D3(BJ), 0.28 eV (33%) in rev-vdW-DF2, 0.48 eV (56%) in RPBE. Of 5 differences over 0.3 eV between those cases, r²SCAN+rVV10 had the right sign in 3, and was off by 0.45 eV (55%) on average. One reference was measured in supercritical CO₂, and one is our slope through two measured rates. No barrier of a metal precursor, or on a nitride, was checked. As a rough test of energies, one molecule's ligand exchanges in r²SCAN+rVV10 released this share of a whole cycle's measured heat, which includes the film's condensation: 72% for Al₂O₃. These checks, and any counts of repeated searches, are from calculations in our DFT code, another code. On our DFT code's structures for 81 cases, VASP's barriers and energies differed from that code's by a mean 0.016 eV in r²SCAN+rVV10 (1.4% of their mean size), by 0.009 eV or less in HSE06-D3(BJ) and RPBE (under 1%), and by 0.031 eV in rev-vdW-DF2 (3%). In the 38 quickest of 64 cases that were repeated whole, r²SCAN+rVV10's values differed by a median 0.013 eV (1%). But three of those searches ended with another path or site, and had values up to fourfold, or 1.5 eV, apart. RPBE has no dispersion term, so can put a state that dispersion binds, as it does a large adsorbed molecule, far too high. The methods' agreement is therefore also counted without it. A value “on a cluster” is a hybrid's on the slab, corrected to the named method on a cluster that is cut from it, and so isn't independent of that hybrid's."], "members": [{"member": "0", "r²SCAN+rVV10": 0.98, "CCSD(T) on a cluster": 1.15, "HSE06-D3(BJ)": 1.04, "rev-vdW-DF2": 0.96, "RPBE": 0.8, "ωB97M-V on a cluster": 1.12}, {"member": "1", "note": "Its own record lists a doubt.", "r²SCAN+rVV10": 1.08, "CCSD(T) on a cluster": 1.25, "HSE06-D3(BJ)": 1.12, "rev-vdW-DF2": 0.99, "RPBE": 1.25, "ωB97M-V on a cluster": 1.18}], "agreement": {"margin": 0.03, "all methods but CCSD(T) on a cluster and RPBE and ωB97M-V on a cluster": {"on_each_member's_sign": {"agree": 2, "disagree": 0}, "on_each_pair's_order": {"agree": 0, "disagree": 0, "too_close_to_tell": 1}}, "all methods": {"on_each_member's_sign": {"agree": 2, "disagree": 0}, "on_each_pair's_order": {"agree": 0, "disagree": 0, "too_close_to_tell": 1}}, "HSE06-D3(BJ) against r²SCAN+rVV10": {"on_each_member's_sign": {"agree": 2, "disagree": 0}, "on_each_pair's_order": {"agree": 1, "disagree": 0}, "mean_difference": 0.05, "mean_absolute_difference_as_percent_of_the_mean_size": 4.9, "mean_absolute_difference_in_changes_between_members_as_percent_of_their_mean_size": 20.0}, "rev-vdW-DF2 against r²SCAN+rVV10": {"on_each_member's_sign": {"agree": 2, "disagree": 0}, "on_each_pair's_order": {"agree": 0, "disagree": 0, "too_close_to_tell": 1}, "mean_difference": -0.055, "mean_absolute_difference_as_percent_of_the_mean_size": 5.3, "mean_absolute_difference_in_changes_between_members_as_percent_of_their_mean_size": 70.0}, "CCSD(T) on a cluster against r²SCAN+rVV10": {"on_each_member's_sign": {"agree": 2, "disagree": 0}, "on_each_pair's_order": {"agree": 1, "disagree": 0}, "mean_difference": 0.17, "mean_absolute_difference_as_percent_of_the_mean_size": 16.5, "mean_absolute_difference_in_changes_between_members_as_percent_of_their_mean_size": 0.0}, "RPBE against r²SCAN+rVV10": {"on_each_member's_sign": {"agree": 2, "disagree": 0}, "on_each_pair's_order": {"agree": 1, "disagree": 0}, "mean_difference": -0.005, "mean_absolute_difference_as_percent_of_the_mean_size": 17.0, "mean_absolute_difference_in_changes_between_members_as_percent_of_their_mean_size": 350.0}, "ωB97M-V on a cluster against r²SCAN+rVV10": {"on_each_member's_sign": {"agree": 2, "disagree": 0}, "on_each_pair's_order": {"agree": 1, "disagree": 0}, "mean_difference": 0.12, "mean_absolute_difference_as_percent_of_the_mean_size": 11.7, "mean_absolute_difference_in_changes_between_members_as_percent_of_their_mean_size": 40.0}}}, {"quantity": "the largest rise on the whole way from the reactants to the products, any desorption included, in eV", "methods_and_checks": ["Plane-wave PAW DFT on slabs in VASP 6.6.1, with no zero-point terms. A learned potential proposed the structures, r²SCAN+rVV10 converged them, and any other method is a single point on those. This sort of step missed our check against measurements. Against 4 measured apparent activation energies, of silanes with silica's OH and of water with Al–CH₃, with zero-point terms added, r²SCAN+rVV10 was off by 0.27 eV on average (31% of their mean size), and too low in 2. On the same structures the error was 0.26 eV (30%) in HSE06-D3(BJ), 0.28 eV (33%) in rev-vdW-DF2, 0.48 eV (56%) in RPBE. Of 5 differences over 0.3 eV between those cases, r²SCAN+rVV10 had the right sign in 3, and was off by 0.45 eV (55%) on average. One reference was measured in supercritical CO₂, and one is our slope through two measured rates. No barrier of a metal precursor, or on a nitride, was checked. As a rough test of energies, one molecule's ligand exchanges in r²SCAN+rVV10 released this share of a whole cycle's measured heat, which includes the film's condensation: 72% for Al₂O₃. These checks, and any counts of repeated searches, are from calculations in our DFT code, another code. On our DFT code's structures for 81 cases, VASP's barriers and energies differed from that code's by a mean 0.016 eV in r²SCAN+rVV10 (1.4% of their mean size), by 0.009 eV or less in HSE06-D3(BJ) and RPBE (under 1%), and by 0.031 eV in rev-vdW-DF2 (3%). In the 38 quickest of 64 cases that were repeated whole, r²SCAN+rVV10's values differed by a median 0.013 eV (1%). But three of those searches ended with another path or site, and had values up to fourfold, or 1.5 eV, apart. RPBE has no dispersion term, so can put a state that dispersion binds, as it does a large adsorbed molecule, far too high. The methods' agreement is therefore also counted without it. A value “on a cluster” is a hybrid's on the slab, corrected to the named method on a cluster that is cut from it, and so isn't independent of that hybrid's."], "members": [{"member": "0", "r²SCAN+rVV10": 0.98, "CCSD(T) on a cluster": 1.15, "HSE06-D3(BJ)": 1.04, "rev-vdW-DF2": 0.96, "RPBE": 0.91, "ωB97M-V on a cluster": 1.12}, {"member": "1", "note": "Its own record lists a doubt.", "r²SCAN+rVV10": 1.08, "CCSD(T) on a cluster": 1.25, "HSE06-D3(BJ)": 1.12, "rev-vdW-DF2": 0.99, "RPBE": 1.25, "ωB97M-V on a cluster": 1.18}], "agreement": {"margin": 0.03, "all methods but CCSD(T) on a cluster and RPBE and ωB97M-V on a cluster": {"on_each_member's_sign": {"agree": 2, "disagree": 0}, "on_each_pair's_order": {"agree": 0, "disagree": 0, "too_close_to_tell": 1}}, "all methods": {"on_each_member's_sign": {"agree": 2, "disagree": 0}, "on_each_pair's_order": {"agree": 0, "disagree": 0, "too_close_to_tell": 1}}, "HSE06-D3(BJ) against r²SCAN+rVV10": {"on_each_member's_sign": {"agree": 2, "disagree": 0}, "on_each_pair's_order": {"agree": 1, "disagree": 0}, "mean_difference": 0.05, "mean_absolute_difference_as_percent_of_the_mean_size": 4.9, "mean_absolute_difference_in_changes_between_members_as_percent_of_their_mean_size": 20.0}, "rev-vdW-DF2 against r²SCAN+rVV10": {"on_each_member's_sign": {"agree": 2, "disagree": 0}, "on_each_pair's_order": {"agree": 0, "disagree": 0, "too_close_to_tell": 1}, "mean_difference": -0.055, "mean_absolute_difference_as_percent_of_the_mean_size": 5.3, "mean_absolute_difference_in_changes_between_members_as_percent_of_their_mean_size": 70.0}, "CCSD(T) on a cluster against r²SCAN+rVV10": {"on_each_member's_sign": {"agree": 2, "disagree": 0}, "on_each_pair's_order": {"agree": 1, "disagree": 0}, "mean_difference": 0.17, "mean_absolute_difference_as_percent_of_the_mean_size": 16.5, "mean_absolute_difference_in_changes_between_members_as_percent_of_their_mean_size": 0.0}, "RPBE against r²SCAN+rVV10": {"on_each_member's_sign": {"agree": 2, "disagree": 0}, "on_each_pair's_order": {"agree": 1, "disagree": 0}, "mean_difference": 0.05, "mean_absolute_difference_as_percent_of_the_mean_size": 11.7, "mean_absolute_difference_in_changes_between_members_as_percent_of_their_mean_size": 240.0}, "ωB97M-V on a cluster against r²SCAN+rVV10": {"on_each_member's_sign": {"agree": 2, "disagree": 0}, "on_each_pair's_order": {"agree": 1, "disagree": 0}, "mean_difference": 0.12, "mean_absolute_difference_as_percent_of_the_mean_size": 11.7, "mean_absolute_difference_in_changes_between_members_as_percent_of_their_mean_size": 40.0}}}, {"quantity": "the reaction energy, in eV", "methods_and_checks": ["Plane-wave PAW DFT on slabs in VASP 6.6.1, with no zero-point terms. A learned potential proposed the structures, r²SCAN+rVV10 converged them, and any other method is a single point on those. This sort of step missed our check against measurements. Against 4 measured apparent activation energies, of silanes with silica's OH and of water with Al–CH₃, with zero-point terms added, r²SCAN+rVV10 was off by 0.27 eV on average (31% of their mean size), and too low in 2. On the same structures the error was 0.26 eV (30%) in HSE06-D3(BJ), 0.28 eV (33%) in rev-vdW-DF2, 0.48 eV (56%) in RPBE. Of 5 differences over 0.3 eV between those cases, r²SCAN+rVV10 had the right sign in 3, and was off by 0.45 eV (55%) on average. One reference was measured in supercritical CO₂, and one is our slope through two measured rates. No barrier of a metal precursor, or on a nitride, was checked. As a rough test of energies, one molecule's ligand exchanges in r²SCAN+rVV10 released this share of a whole cycle's measured heat, which includes the film's condensation: 72% for Al₂O₃. These checks, and any counts of repeated searches, are from calculations in our DFT code, another code. On our DFT code's structures for 81 cases, VASP's barriers and energies differed from that code's by a mean 0.016 eV in r²SCAN+rVV10 (1.4% of their mean size), by 0.009 eV or less in HSE06-D3(BJ) and RPBE (under 1%), and by 0.031 eV in rev-vdW-DF2 (3%). In the 38 quickest of 64 cases that were repeated whole, r²SCAN+rVV10's values differed by a median 0.013 eV (1%). But three of those searches ended with another path or site, and had values up to fourfold, or 1.5 eV, apart. RPBE has no dispersion term, so can put a state that dispersion binds, as it does a large adsorbed molecule, far too high. The methods' agreement is therefore also counted without it. A value “on a cluster” is a hybrid's on the slab, corrected to the named method on a cluster that is cut from it, and so isn't independent of that hybrid's."], "members": [{"member": "0", "r²SCAN+rVV10": -0.69, "CCSD(T) on a cluster": -0.79, "HSE06-D3(BJ)": -0.73, "rev-vdW-DF2": -0.68, "RPBE": -0.31, "ωB97M-V on a cluster": -0.78}, {"member": "1", "note": "Its own record lists a doubt.", "r²SCAN+rVV10": 0.39, "CCSD(T) on a cluster": 0.32, "HSE06-D3(BJ)": 0.41, "rev-vdW-DF2": 0.33, "RPBE": 0.14, "ωB97M-V on a cluster": 0.35}], "agreement": {"margin": 0.03, "all methods but CCSD(T) on a cluster and RPBE and ωB97M-V on a cluster": {"on_each_member's_sign": {"agree": 2, "disagree": 0}, "on_each_pair's_order": {"agree": 1, "disagree": 0}}, "all methods": {"on_each_member's_sign": {"agree": 2, "disagree": 0}, "on_each_pair's_order": {"agree": 1, "disagree": 0}}, "HSE06-D3(BJ) against r²SCAN+rVV10": {"on_each_member's_sign": {"agree": 2, "disagree": 0}, "on_each_pair's_order": {"agree": 1, "disagree": 0}, "mean_difference": -0.01, "mean_absolute_difference_as_percent_of_the_mean_size": 5.6, "mean_absolute_difference_in_changes_between_members_as_percent_of_their_mean_size": 5.6}, "rev-vdW-DF2 against r²SCAN+rVV10": {"on_each_member's_sign": {"agree": 2, "disagree": 0}, "on_each_pair's_order": {"agree": 1, "disagree": 0}, "mean_difference": -0.025, "mean_absolute_difference_as_percent_of_the_mean_size": 6.5, "mean_absolute_difference_in_changes_between_members_as_percent_of_their_mean_size": 6.5}, "CCSD(T) on a cluster against r²SCAN+rVV10": {"on_each_member's_sign": {"agree": 2, "disagree": 0}, "on_each_pair's_order": {"agree": 1, "disagree": 0}, "mean_difference": -0.085, "mean_absolute_difference_as_percent_of_the_mean_size": 15.7, "mean_absolute_difference_in_changes_between_members_as_percent_of_their_mean_size": 2.8}, "RPBE against r²SCAN+rVV10": {"on_each_member's_sign": {"agree": 2, "disagree": 0}, "on_each_pair's_order": {"agree": 1, "disagree": 0}, "mean_difference": 0.065, "mean_absolute_difference_as_percent_of_the_mean_size": 58.3, "mean_absolute_difference_in_changes_between_members_as_percent_of_their_mean_size": 58.3}, "ωB97M-V on a cluster against r²SCAN+rVV10": {"on_each_member's_sign": {"agree": 2, "disagree": 0}, "on_each_pair's_order": {"agree": 1, "disagree": 0}, "mean_difference": -0.065, "mean_absolute_difference_as_percent_of_the_mean_size": 12.0, "mean_absolute_difference_in_changes_between_members_as_percent_of_their_mean_size": 4.6}}}]}